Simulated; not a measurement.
{"formula": "MnZr2N3", "space_group": "Immm", "property": "electric field gradients and quadrupole couplings", "method": {"name": "r²SCAN", "program": "dft", "known_error": "In our tests on 74 crystals, none a known magnet or with a U, 83 quadrupole couplings lay typically 10% from the measured ones, but small ones can be far off, and in four salts with nearly degenerate d orbitals Fe's Mössbauer splittings were mostly 1.6 to 3 times too large."}, "notes": ["The gradients are for atoms at rest. Vzz is the tensor's principal value of largest size. A coupling is the size of eQVzz/h, for the isotope's tabulated quadrupole moment Q (Stone, IAEA, INDC(NDS)-0833, 2021). A site's number counts its element's sites in the structure's order.", "The gradients are those of the magnetic state, whose order, uneven filling of the orbitals or slight distortion can give a site a gradient or an asymmetry that the structure's symmetry forbids. Where it makes a site's atoms differ, the largest is given. An NQR line leaves out the hyperfine field of that order, which would split it.", "The remaining notes are on the crystal's structure and ground state.", "r²SCAN can give a metal moments that are too large, or that the real one lacks, and can choose the wrong order."], "caution": "Some of these results are doubtful; see the notes after them.", "values": {"sites": {"Mn": {"Vzz_1e21_V_per_m2": -7.55, "asymmetry": 0.36, "Vzz_axis": "along b (towards a neighbouring N)", "isotope": "55Mn", "quadrupole_coupling_size_MHz": 60.2, "highest_NQR_line_MHz": 17.6}, "Zr": {"Vzz_1e21_V_per_m2": -5.27, "asymmetry": 0.15, "isotope": "91Zr", "quadrupole_coupling_size_MHz": 22.4, "highest_NQR_line_MHz": 6.69}, "N1": {"Vzz_1e21_V_per_m2": 1.84, "asymmetry": 0.92, "isotope": "14N", "quadrupole_coupling_size_MHz": 0.91, "highest_NQR_line_MHz": 0.892}, "N2": {"Vzz_1e21_V_per_m2": 0.07, "asymmetry": 0.83, "isotope": "14N", "quadrupole_coupling_size_MHz": 0.034, "highest_NQR_line_MHz": 0.032}}}, "structure": {"cell": {"a": 3.118, "b": 3.587, "c": 11.881}, "sites": [["Mn", "2a", 0, 0, 0], ["Zr", "4i", 0, 0, 0.3518], ["N", "2d", 0.5, 0, 0.5], ["N", "4i", 0, 0, 0.169]], "relaxed_in": "r²SCAN", "starting_structure": "a calculated one, made by putting other elements into a structure from the Materials Project or the Crystallography Open Database and relaxing it with the learned potential PET-OMat"}, "ground_state": {"method": "r²SCAN", "program": "dft", "energy_above_hull_meV_per_atom": 70, "magnetic_order": "antiferromagnetic"}, "notes_on_the_results": {"notes": ["By Löwdin's projections, Mn's d orbitals hold 5.63 electrons, and dxy + dx²−y² − (dxz + dyz)/2 − dz² is +0.37, with z along the axis of Vzz. These counts move charge from anions to cations, so they compare only between sites with like neighbours, and to about 0.03 electron. A positive imbalance makes Vzz more positive, but uneven p orbitals, which aren't counted, often outweigh it.", "At Zr, N1 and N2, a coarser mesh of k-points may change the gradient by up to a quarter, or by 0.04 × 10²¹ V/m² where it is small.", "Where the asymmetry is near 1, Vzz's sign and axis say little.", "The remaining notes are on the crystal's structure and ground state.", "Against the structure on which the magnetic orders were first compared, the lowest one's relaxation strains the crystal by up to 1.7%."]}, "run_times": {"this_property": ["r²SCAN single point with electric field gradients, 2 runs (12 atoms, spin-polarised): 30 s (756 k-points) and 58 s (1,470 k-points) on 16 vCPUs (AMD EPYC).", "r²SCAN single point (12 atoms, 756 k-points, spin-polarised): 37 s on 16 vCPUs (AMD EPYC).", "Together these used 33 vCPU-minutes."]}}